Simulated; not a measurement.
{"formula": "KAsSe2", "space_group": "Cc", "property": "the gap in a hybrid made for molecules, with unscreened exchange at long range", "method": {"name": "a long-range corrected hybrid, starting from the crystal as relaxed in r²SCAN+rVV10", "program": "dft", "settings": {"hybrid": "LC-wPBE"}, "run_in": "LC-ωPBE", "as_run": ["The DFT code calculated the crystal as relaxed in r²SCAN+rVV10, with no atom moved, in LC-ωPBE, which has no exact exchange at short range and 100% at long range, on PBE."], "in_general": "CAM-B3LYP (Yanai et al., 2004) and LC-ωPBE (Vydrov and Scuseria, 2006) lack a crystal's screening. Spin–orbit coupling and zero-point motion are left out. Allowing for those, in our tests CAM-B3LYP's gaps were 1 to 3 eV too wide in semiconductors and main-group oxides, and LC-ωPBE's 4 to 5, reaching 5 and 7 with partly filled d shells. CAM-B3LYP was within about 1 eV in alkali halides and alkaline-earth fluorides. The DFT code gives the levels and the moments. Our own scripts find the band edges, taking levels between the k-mesh's points from a like hybrid of shorter range.", "caveats": ["It is sometimes given in P1, a subgroup of this structure's Cc."]}, "notes": ["The DFT code calculated the crystal as relaxed in r²SCAN+rVV10, with no atom moved, in LC-ωPBE, which has no exact exchange at short range and 100% at long range, on PBE."], "values": {"band_gap_by_LC-ωPBE_in_eV": 6.85}, "structure": {"cell": {"a": 7.72, "b": 10.449, "c": 12.673, "beta": 108.74}, "sites": [["K", "4a", 0, 0.028, 0], ["K", "4a", 0.0606, 0.2808, 0.7653], ["As", "4a", 0.014, 0.4275, 0.4419], ["As", "4a", 0.0683, 0.3412, 0.173], ["Se", "4a", 0.3057, 0.4881, 0.2085], ["Se", "4a", 0.3557, 0.2259, 0.004], ["Se", "4a", 0.3409, 0.0529, 0.7416], ["Se", "4a", 0.3773, 0.1285, 0.4764]], "relaxed_in": "r²SCAN+rVV10", "starting_structure": "a calculated one from the Materials Project"}, "notes_on_the_results": {"notes": ["Band gap (LC-ωPBE): 6.85 eV, indirect, from a point near k = (0, 0.4, 0) to the zone-boundary point k = (0, 1, 0). The least direct gap is 6.91 eV, at the zone-boundary point k = (0, 1, 0). r²SCAN+rVV10's own gap is 1.77 eV, from a point near k = (0, 0.35, 0) to a point near k = (0.05, 1, −0.21), and its least direct gap is 1.87 eV. Here k is in the reciprocal axes of the conventional cell."]}, "run_times": {"this_calculation": ["LC-ωPBE single point (16 atoms, 30 k-points): 1.9 min on 32 vCPUs (AMD EPYC).", "The DFT code, double-range-separated hybrid single point with band energies (16 atoms, 30 k-points, bands at 7 k-points): 4.0 min on 32 vCPUs (AMD EPYC).", "Together these used 3.2 vCPU-hours."]}}